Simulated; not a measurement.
{"formula": "V6AlP", "space_group": "Pm-3", "property": "plasma frequency and Fermi velocity", "method": {"name": "r²SCAN", "program": "The DFT code and BoltzTraP2 26.3.1", "known_error": "In our tests on 28 metals, its plasma frequencies missed the measured ones by 13% in the median and were mostly too high, most of all in the magnets Fe and FeSn, at 1.7 and 2.6 times the measured."}, "notes": ["BoltzTraP2 interpolated the bands from 121 irreducible k-points. The sums over the Fermi surface are at 300 K, without spin–orbit coupling. The plasma frequency is Drude's, unscreened. All electrons are taken to have one mean free path λ, which isn't calculated. Correlations that make electrons heavier are left out.", "These are the figures of the magnetic order that is given, and can change much with that order."], "caution": "The crystal's structure or ground state is in some doubt; see the notes after the results.", "structure": {"cell": {"a": 4.692}, "sites": [["V", "6f", 0.2587, 0, 0.5], ["Al", "1a", 0, 0, 0], ["P", "1b", 0.5, 0.5, 0.5]], "relaxed_in": "r²SCAN", "starting_structure": "a calculated one, made by putting other elements into a structure from the Materials Project or the Crystallography Open Database and relaxing it with the learned potential PET-OMat"}, "values": {"plasma_frequency_eV": 3.37, "rms_fermi_velocity_1e5_m_per_s": 2.25, "resistivity_times_mean_free_path_1e-16_ohm_m2": 10.6, "spin_polarisation_of_current_percent": -18}, "ground_state": {"method": "r²SCAN", "program": "dft", "energy_above_hull_meV_per_atom": 74, "magnetic_order": "ferromagnetic", "kind_of_order_is_decided_in_this_method": false}, "notes_on_the_results": {"notes": ["The mean plasma frequency is 2.17 eV for the majority spin and 2.59 eV for the minority spin, which add in squares. In these sums the two spins have 0.30 and 0.81 states per eV and atom, with root-mean-square velocities of 2.79 and 2.02 × 10⁵ m/s. With one relaxation time, the current's spin polarisation is 18%, in favour of the minority spin.", "The remaining notes are on the crystal's structure and ground state.", "The magnetic order is undecided, since the lowest states are too close to rank with confidence. DFT often gives a metal weak moments that the real one lacks, so this one's may not be real."]}, "run_times": {"this_property": ["r²SCAN single point with band energies (8 atoms, 864 k-points, bands at 48 k-points, spin-polarised): 19 s on 4 vCPUs (AMD EPYC).", "r²SCAN single point with band energies, 2 runs (8 atoms, 864 k-points, spin-polarised): 10 s (bands at 121 k-points) and 15 s (bands at 320 k-points) on 16 vCPUs (AMD EPYC).", "BoltzTraP2, band interpolation and Boltzmann transport, 2 runs (8 atoms, 20 bands): 6 s (48 irreducible k-points) and 6 s (121 irreducible k-points) on 4 vCPUs (AMD EPYC).", "Together these used 8.7 vCPU-minutes."]}}